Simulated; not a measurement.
{"formula": "Pb3CdSe4", "space_group": "R-3m", "property": "electric field gradients and quadrupole couplings", "method": {"name": "r²SCAN+rVV10", "program": "dft", "known_error": "In our tests on 74 crystals, 83 quadrupole couplings of various elements lay typically 10% from the measured ones, and within 25% four times in five, though small ones can be far off."}, "notes": ["The gradients are for atoms at rest. Vzz is the tensor's principal value of largest size. A site's number counts its element's sites in the structure's order.", "Spin–orbit coupling is left out, which can move the gradients at and beside Pb. In our tests it moved some heavy elements' by next to nothing, and Bi's in Bi₂Se₃ by over half.", "We haven't compared a gradient at Pb1 and Pb2 with measurement, so the known error doesn't cover it.", "The remaining notes are on the crystal's structure and ground state.", "The ground state's two gaps alone don't show whether spin–orbit coupling has inverted the bands.", "Without spin–orbit coupling, the gap in r²SCAN+rVV10 of a compound of Pb, Bi or Po can be far wider than the real one, as it is in PbTe and Bi₂Te₃.", "With spin–orbit coupling a gap in r²SCAN+rVV10 is usually too narrow, unless the bands are inverted, so it needn't be nearer the real one than the gap without."], "structure": {"cell": {"a": 4.254, "c": 41.699}, "sites": [["Pb", "3a", 0, 0, 0], ["Pb", "6c", 0, 0, 0.2466], ["Cd", "3b", 0, 0, 0.5], ["Se", "6c", 0, 0, 0.1307], ["Se", "6c", 0, 0, 0.3768]], "relaxed_in": "r²SCAN+rVV10", "starting_structure": "a calculated one from the Materials Project"}, "values": {"sites": {"Pb1": {"Vzz_1e21_V_per_m2": -0.83, "asymmetry": 0.0}, "Pb2": {"Vzz_1e21_V_per_m2": -0.77, "asymmetry": 0.0}, "Cd": {"Vzz_1e21_V_per_m2": 2.05, "asymmetry": 0.0, "Vzz_axis": "along c"}, "Se1": {"Vzz_1e21_V_per_m2": -2.08, "asymmetry": 0.0}, "Se2": {"Vzz_1e21_V_per_m2": 2.12, "asymmetry": 0.0}}}, "ground_state": {"method": "r²SCAN+rVV10", "program": "dft", "energy_above_hull_meV_per_atom": 24, "magnetic_order": "none"}, "run_times": {"this_property": ["r²SCAN+rVV10 single point with electric field gradients (8 atoms, 196 k-points): 22 s on 4 vCPUs (Intel Xeon)."]}}